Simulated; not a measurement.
{"formula": "BiSI", "space_group": "Pnma", "property": "infrared spectrum", "method": {"name": "r²SCAN+rVV10, from the harmonic vibrations at Γ and the Born charges, with the response to a field in r²SCAN", "program": "dft", "known_error": "In our tests of r²SCAN on 200 measured infrared and Raman lines of 41 crystals, half of the frequencies were within 1.6% and nine in ten within 7%, soft ones worst, but no intensity was compared with a measurement."}, "notes": ["By symmetry, the optical modes are 6Ag + 3B1g + 6B2g + 3B3g, seen in Raman spectra alone; 5B1u + 2B2u + 5B3u, seen in infrared spectra alone; and 3Au, seen in neither.", "Only a few kinds of bond are examined in naming a mode's motion, so it may also stretch others.", "The lines are at their harmonic, transverse frequencies. Stability away from Γ wasn't calculated. Intensities are areas, averaged over directions and for a mole of the formula as it's written. A relative one has the largest as 100, and is null where symmetry forbids the line. Brackets give the direction of the field that is absorbed. Only the main shares of the kinetic energy are given.", "The values leave out spin–orbit coupling.", "The remaining notes are on the crystal's structure and ground state.", "Without spin–orbit coupling, the gap in r²SCAN+rVV10 of a compound of Pb, Bi or Po can be far wider than the real one, as it is in PbTe and Bi₂Te₃.", "With spin–orbit coupling a gap in r²SCAN+rVV10 is usually too narrow, so it needn't be nearer the real one than the gap without."], "caution": "The crystal's structure or ground state is in some doubt; see the notes after the results.", "values": {"infrared_active_lines": 12, "strongest_line_cm-1": 192, "its_intensity_km_per_mol": 376, "total_intensity_km_per_mol": 1012, "highest_polar_longitudinal_frequency_cm-1": 299, "lines": [{"frequency_cm-1": 27, "symmetry": "B3u (∥ a)", "relative_intensity": 0, "raman_active": false, "kinetic_energy": "Bi 56%, I 35%"}, {"frequency_cm-1": 28, "symmetry": "Au", "relative_intensity": null, "raman_active": false, "kinetic_energy": "Bi 84%"}, {"frequency_cm-1": 39, "symmetry": "Ag", "relative_intensity": null, "raman_active": true, "kinetic_energy": "Bi 56%, I 40%"}, {"frequency_cm-1": 42, "symmetry": "B1u (∥ c)", "relative_intensity": 5, "raman_active": false, "kinetic_energy": "Bi 77%, I 15%"}, {"frequency_cm-1": 44, "symmetry": "B1g", "relative_intensity": null, "raman_active": true, "kinetic_energy": "Bi 98%"}, {"frequency_cm-1": 46, "symmetry": "B2u (∥ b)", "relative_intensity": 71, "raman_active": false, "kinetic_energy": "I 60%, Bi 40%"}, {"frequency_cm-1": 48, "symmetry": "B3g", "relative_intensity": null, "raman_active": true, "kinetic_energy": "Bi 96%"}, {"frequency_cm-1": 50, "symmetry": "B2g", "relative_intensity": null, "raman_active": true, "kinetic_energy": "I 49%, Bi 46%"}, {"frequency_cm-1": 58, "symmetry": "Au", "relative_intensity": null, "raman_active": false, "kinetic_energy": "I 87%"}, {"frequency_cm-1": 62, "symmetry": "Ag", "relative_intensity": null, "raman_active": true, "kinetic_energy": "I 73%, Bi 27%"}, {"frequency_cm-1": 62, "symmetry": "B2g", "relative_intensity": null, "raman_active": true, "kinetic_energy": "I 80%, Bi 20%"}, {"frequency_cm-1": 64, "symmetry": "B1u (∥ c)", "relative_intensity": 1, "raman_active": false, "kinetic_energy": "I 94%"}, {"frequency_cm-1": 68, "symmetry": "B3u (∥ a)", "relative_intensity": 4, "raman_active": false, "kinetic_energy": "I 65%, Bi 32%"}, {"frequency_cm-1": 71, "symmetry": "B1g", "relative_intensity": null, "raman_active": true, "kinetic_energy": "I 99%"}, {"frequency_cm-1": 75, "symmetry": "B3g", "relative_intensity": null, "raman_active": true, "kinetic_energy": "I 97%"}, {"frequency_cm-1": 88, "symmetry": "Ag", "relative_intensity": null, "raman_active": true, "kinetic_energy": "Bi 61%, I 36%"}, {"frequency_cm-1": 95, "symmetry": "B1u (∥ c)", "relative_intensity": 19, "raman_active": false, "kinetic_energy": "I 54%, Bi 41%"}, {"frequency_cm-1": 98, "symmetry": "B2g", "relative_intensity": null, "raman_active": true, "kinetic_energy": "Bi 80%, I 15%"}, {"frequency_cm-1": 100, "symmetry": "B3u (∥ a)", "relative_intensity": 4, "raman_active": false, "kinetic_energy": "I 64%, Bi 33%"}, {"frequency_cm-1": 110, "symmetry": "Ag", "relative_intensity": null, "raman_active": true, "kinetic_energy": "I 51%, Bi 47%"}, {"frequency_cm-1": 122, "symmetry": "B2g", "relative_intensity": null, "raman_active": true, "kinetic_energy": "I 56%, Bi 42%"}, {"frequency_cm-1": 192, "symmetry": "B2u (∥ b)", "relative_intensity": 100, "raman_active": false, "kinetic_energy": "S 91%", "motion": "stretches Bi–S"}, {"frequency_cm-1": 193, "symmetry": "Au", "relative_intensity": null, "raman_active": false, "kinetic_energy": "S 93%", "motion": "stretches Bi–S"}, {"frequency_cm-1": 228, "symmetry": "B1g", "relative_intensity": null, "raman_active": true, "kinetic_energy": "S 99%", "motion": "stretches Bi–S"}, {"frequency_cm-1": 230, "symmetry": "B3g", "relative_intensity": null, "raman_active": true, "kinetic_energy": "S 99%", "motion": "stretches Bi–S"}, {"frequency_cm-1": 232, "symmetry": "Ag", "relative_intensity": null, "raman_active": true, "kinetic_energy": "S 94%", "motion": "stretches Bi–S"}, {"frequency_cm-1": 235, "symmetry": "B1u (∥ c)", "relative_intensity": 21, "raman_active": false, "kinetic_energy": "S 89%", "motion": "stretches Bi–S"}, {"frequency_cm-1": 237, "symmetry": "B2g", "relative_intensity": null, "raman_active": true, "kinetic_energy": "S 92%", "motion": "stretches Bi–S"}, {"frequency_cm-1": 241, "symmetry": "B3u (∥ a)", "relative_intensity": 6, "raman_active": false, "kinetic_energy": "S 88%", "motion": "stretches Bi–S"}, {"frequency_cm-1": 282, "symmetry": "B1u (∥ c)", "relative_intensity": 23, "raman_active": false, "kinetic_energy": "S 88%", "motion": "stretches Bi–S"}, {"frequency_cm-1": 291, "symmetry": "B3u (∥ a)", "relative_intensity": 15, "raman_active": false, "kinetic_energy": "S 89%", "motion": "stretches Bi–S"}, {"frequency_cm-1": 292, "symmetry": "Ag", "relative_intensity": null, "raman_active": true, "kinetic_energy": "S 95%", "motion": "stretches Bi–S"}, {"frequency_cm-1": 294, "symmetry": "B2g", "relative_intensity": null, "raman_active": true, "kinetic_energy": "S 95%", "motion": "stretches Bi–S"}]}, "structure": {"cell": {"a": 8.578, "b": 4.174, "c": 10.357}, "sites": [["Bi", "4c", 0.1298, 0.25, 0.1232], ["S", "4c", 0.3409, 0.25, 0.4521], ["I", "4c", 0.5094, 0.25, 0.8287]], "relaxed_in": "r²SCAN+rVV10", "starting_structure": "a measured one from the Crystallography Open Database"}, "measured": ["The measured highest Raman-active phonon that isn't an LO mode is 284 cm⁻¹, by Raman scattering, on a film (Caño et al., Small, 2025).", "A measured frequency includes anharmonicity, which a harmonic one leaves out, and a mode that the measurement doesn't see can lie higher."], "ground_state": {"method": "r²SCAN+rVV10", "program": "dft", "energy_above_hull_meV_per_atom": 0, "magnetic_order": "none"}, "notes_on_the_results": {"notes": ["The Born charges, as means over directions and each element's atoms, are 4.39 for Bi, −2.29 for S and −2.10 for I. A line's dipole needn't follow from the mean Born charges, since their principal values run from 2.58 to 6.42 for Bi, from −3.57 to −1.07 for S and from −2.86 to −0.82 for I.", "The remaining notes are on the crystal's structure and ground state.", "Only estimates put some other structures of this formula higher, so one may still be lower. They rest partly on a stored DFT result in the DFT code's r²SCAN, shifted by a fit to the scale of the DFT code's r²SCAN+rVV10, and partly on a structure that a learned potential relaxed, and DFT didn't."]}, "run_times": {"this_property": ["r²SCAN+rVV10 finite-difference Γ-point phonons with their ground state (12 atoms, 40 k-points): 48 s on 16 vCPUs (AMD EPYC).", "r²SCAN DFPT permittivity and Born charges with their ground state (12 atoms, 40 k-points, further k-points of its own for the field's response): 77 s on 16 vCPUs (AMD EPYC).", "Together these used 33 vCPU-minutes."]}}